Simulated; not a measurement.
{"material": "amorphous SiO₂/largely crystalline HfO₂ with an oxide layer of 75% Dy and 25% Ce", "family": "dipole layers between amorphous silica and largely crystalline hafnia", "design": {"dopant": "Ce", "codopant": "Dy", "share": 75}, "added_cations_1e14_per_cm2": {"Ce": 1.81, "Dy": 5.44}, "method": "Learned potentials made this structure. NEP89 quenched the two films, and PET-MAD relaxed them, and then, with every mass set to 25 u, melted the middle of the stack at 5000 K, held it at 3200 K for 4.5 ps, cooled it to 1400 K in 9 ps and then to 100 K, and relaxed it. r²SCAN in our DFT code at 500 eV (PAW, Γ point, dipole correction) then relaxed it for up to 12 steps, towards 0.12 eV/Å. Atoms tagged 0 stayed where the potentials put them, and those tagged 2 moved as one body. The undoped stacks' and crystalline oxides' values were calculated beforehand in our DFT code, with the same PAW files. A threshold shift is the vacuum step of a blank, which is the same stack with a layer of HfO₂, less this stack's. The learned potential is poor for open 4f shells, so it melted Y in place of Dy, and only the DFT relaxation tells the two apart. There Dy is trivalent, with its 4f electrons held in the core, so their levels are left out of the gap.", "check_against_measurements": "This method missed its check: for six elements, differences between mean shifts were 0.32 V off, where 0.25 was allowed and predicting no change gives 0.44. That supports a large change's direction, and not its size. The other quantities are unchecked. No measured shift was compared for Ce. Measured with Dy alone, in other stacks: about −0.25 V from a 1 nm cap, of which an unknown share reached the interface (Van Elshocht et al., Journal of Vacuum Science and Technology B 27, 209, 2009).", "limits": "There is no silicon channel, gate metal or fixed charge, and the layer was put at the interface by hand. The potentials have no explicit long-range electrostatics. PET-MAD's energies favour large dipoles more than r²SCAN's do, so it probably exaggerates differences between layers. The slab's free faces can set its gap. The melt's height is fixed by an assumed volume for each oxide, which the added thickness mostly repeats.", "note": "This is one small glass. Its step scatters from glass to glass by 0.6 to 1.2 V, depending on the layer, so only the mean of many is a prediction. A state's shares are as our DFT code divides it among the atoms, and another division would give other shares.", "caution": "Some of these results are doubtful; see the notes after them.", "zero_of_the_shifts": "The blank only adds HfO₂ to HfO₂, which should shift nothing, yet its vacuum step lies 0.26 ± 0.05 V from that of the stack with no layer, for an unknown cause. So the zero of these shifts is unsure by about that much, and those from the blank were mostly more negative than the measured ones.", "threshold_shift_of_all_cells_V": {"mean": -0.515, "standard_error": 0.065, "cells": 123, "mean_from_the_stack_with_no_layer": -0.246}, "r2SCAN": {"vacuum_step_hafnia_less_silica_eV": -1.175, "slab_gap_eV": 1.518, "highest_filled_state_shares": {"O": 0.96, "Si": 0.0, "Hf": 0.04, "Dy": 0.0, "Ce": 0.0}, "lowest_empty_state_shares": {"O": 0.03, "Si": 0.0, "Hf": 0.0, "Dy": 0.0, "Ce": 0.97}, "threshold_shift_V": -0.115, "largest_force_left_eV_per_angstrom": 0.085, "dopants": {"Ce": {"effective_coordination_number": 4.02, "oxygen_bond_angstrom": 2.145, "share_of_its_oxygens_on_Si": 0.0, "share_of_its_oxygens_on_Hf": 0.88}, "Dy": {"effective_coordination_number": 5.46, "oxygen_bond_angstrom": 2.261, "share_of_its_oxygens_on_Si": 0.46, "share_of_its_oxygens_on_Hf": 0.57}}, "Si_O_Si_bridges": 39, "oxygens_on_one_Si": 17, "O_O_bonds": 0}, "structure_from_the_learned_potentials": {"cell_angstrom": [10.5, 10.5, 29.0], "elements": "O Si O Si O O O Si Si Si Si O O O O O O O Si O O O O O O O O Si Si O O O Si Si Si Si O O O O O Si O Si Si O O Si O O O Si Si Si O O Si O O O O O O O O O O Si Si O O Si O O O Hf Hf O O O O Hf Hf O O Hf O O O Hf Hf O Hf O O O O O O Hf Hf Hf O Hf Hf O O O O O O O O O Hf Hf Hf O O O O Hf Hf O O O Hf O O Hf O Hf Hf O Hf O O O O Hf O O O O O O Dy O Ce O O O O Ce O O Dy Dy Dy O Dy Dy O O O", "tags": "000111001000100001110011001000101100001100001110000111111100111110111110122111221122221221111121112222111211111111122221222222111121212122122222111111111111111111111", "positions_angstrom": [[5.39, 8.342, 5.669], [2.246, 3.444, 5.752], [2.34, 6.485, 7.737], [2.476, 10.476, 12.698], [8.997, 5.013, 10.664], [5.377, 0.264, 11.148], [1.194, 2.421, 5.035], [0.856, 8.887, 6.251], [9.569, 5.427, 12.148], [4.861, 2.137, 6.367], [2.404, 6.354, 6.107], [0.125, 1.775, 7.36], [9.864, 9.273, 10.031], [1.341, 10.381, 5.813], [5.27, 7.155, 7.984], [6.27, 3.005, 6.379], [5.158, 4.375, 8.227], [3.723, 3.329, 10.22], [10.243, 3.847, 14.642], [5.935, 8.692, 12.78], [3.773, 2.955, 5.46], [7.704, 4.504, 8.263], [7.037, 1.989, 12.292], [4.409, 4.455, 15.375], [3.962, 6.274, 5.739], [1.108, 8.76, 7.848], [10.296, 6.441, 8.789], [6.443, 4.4, 7.232], [5.823, 9.786, 6.282], [7.312, 9.922, 5.693], [7.891, 0.444, 10.332], [1.628, 7.661, 5.512], [4.952, 5.329, 14.038], [6.171, 2.83, 13.468], [0.986, 2.712, 8.34], [5.941, 8.342, 8.84], [6.418, 5.698, 6.24], [5.719, 9.681, 7.911], [2.743, 1.32, 11.844], [1.982, 7.525, 10.256], [4.353, 1.982, 7.918], [0.433, 1.247, 5.856], [5.031, 0.62, 5.809], [8.786, 10.09, 6.246], [2.394, 2.54, 10.866], [5.078, 8.362, 10.225], [3.435, 9.311, 12.102], [1.553, 7.498, 8.75], [9.752, 8.802, 5.983], [9.444, 0.815, 5.394], [1.853, 4.984, 5.417], [3.998, 1.278, 14.939], [9.429, 5.064, 9.078], [5.005, 9.232, 11.622], [9.614, 4.137, 13.158], [8.845, 9.307, 12.818], [6.585, 1.266, 10.851], [6.135, 2.418, 9.824], [0.121, 3.906, 8.987], [8.699, 10.322, 7.861], [7.508, 8.419, 9.243], [6.132, 6.19, 14.744], [8.726, 6.681, 12.72], [0.554, 6.127, 12.077], [1.629, 1.904, 9.575], [2.088, 3.343, 7.351], [4.964, 0.44, 15.908], [8.517, 9.727, 9.352], [4.829, 3.021, 9.07], [5.62, 4.265, 12.94], [4.814, 1.96, 13.75], [5.295, 6.881, 6.382], [1.106, 0.377, 20.376], [7.799, 0.547, 23.961], [7.471, 9.297, 22.148], [7.344, 7.388, 17.988], [9.162, 1.052, 16.416], [1.216, 7.607, 20.362], [10.24, 0.552, 23.91], [4.942, 9.304, 21.951], [7.019, 3.038, 14.79], [4.592, 2.596, 19.753], [1.108, 4.047, 22.436], [2.548, 4.046, 23.963], [4.989, 7.552, 23.91], [8.944, 5.798, 23.536], [5.636, 2.459, 17.973], [7.799, 4.047, 23.965], [2.221, 2.297, 22.149], [0.898, 2.282, 19.46], [5.285, 5.773, 19.779], [3.821, 9.71, 18.169], [9.625, 4.426, 17.839], [5.982, 0.912, 19.911], [2.549, 0.546, 23.963], [8.906, 0.522, 19.948], [7.63, 0.422, 17.685], [2.426, 8.396, 16.311], [7.471, 2.299, 22.149], [3.693, 5.797, 23.538], [3.694, 9.296, 23.536], [6.358, 4.049, 22.438], [10.454, 9.936, 15.994], [1.914, 5.701, 19.258], [10.066, 9.442, 19.875], [2.221, 9.297, 22.148], [3.749, 6.034, 13.256], [5.895, 8.634, 17.248], [1.257, 3.808, 17.844], [1.255, 4.118, 20.348], [10.054, 2.224, 14.883], [9.44, 3.173, 19.443], [9.544, 4.707, 15.817], [6.231, 3.982, 20.241], [7.787, 1.938, 19.199], [1.107, 0.548, 22.437], [8.945, 2.298, 23.538], [10.24, 4.053, 23.907], [10.194, 2.304, 21.952], [5.488, 6.096, 17.756], [7.799, 7.547, 23.962], [1.108, 7.548, 22.435], [8.944, 9.297, 23.537], [2.548, 7.546, 23.961], [10.192, 9.307, 21.951], [10.192, 5.806, 21.951], [5.632, 0.165, 17.723], [1.018, 9.256, 18.417], [6.503, 7.348, 20.012], [3.973, 7.647, 17.344], [2.221, 5.796, 22.148], [2.562, 4.117, 16.254], [6.358, 7.548, 22.437], [2.876, 0.273, 14.279], [6.358, 0.547, 22.436], [8.982, 8.314, 18.673], [7.471, 5.797, 22.15], [10.24, 7.552, 23.907], [0.18, 6.151, 18.239], [3.694, 2.296, 23.538], [4.943, 2.303, 21.954], [4.989, 4.052, 23.909], [4.989, 0.549, 23.909], [4.942, 5.806, 21.953], [3.04, 2.111, 15.986], [3.598, 7.186, 19.333], [2.768, 9.212, 19.985], [8.29, 2.803, 17.288], [9.208, 0.723, 13.154], [2.742, 5.901, 17.262], [8.152, 0.327, 14.81], [2.911, 1.77, 19.138], [7.905, 5.435, 17.962], [0.019, 7.906, 16.798], [1.328, 4.24, 14.764], [0.272, 1.367, 17.721], [1.977, 0.074, 16.828], [10.464, 8.264, 11.734], [2.572, 5.641, 11.546], [0.922, 10.056, 12.669], [7.451, 7.87, 14.039], [6.516, 4.194, 16.542], [1.673, 3.724, 11.62], [8.436, 7.657, 16.172], [3.714, 4.471, 19.494]]}, "structure_after_r2SCAN": {"cell_angstrom": [10.5, 10.5, 29.0], "elements": "O Si O Si O O O Si Si Si Si O O O O O O O Si O O O O O O O O Si Si O O O Si Si Si Si O O O O O Si O Si Si O O Si O O O Si Si Si O O Si O O O O O O O O O O Si Si O O Si O O O Hf Hf O O O O Hf Hf O O Hf O O O Hf Hf O Hf O O O O O O Hf Hf Hf O Hf Hf O O O O O O O O O Hf Hf Hf O O O O Hf Hf O O O Hf O O Hf O Hf Hf O Hf O O O O Hf O O O O O O Dy O Ce O O O O Ce O O Dy Dy Dy O Dy Dy O O O", "tags": "000111001000100001110011001000101100001100001110000111111100111110111110122111221122221221111121112222111211111111122221222222111121212122122222111111111111111111111", "positions_angstrom": [[5.39, 8.342, 5.669], [2.246, 3.444, 5.752], [2.34, 6.485, 7.737], [2.526, 10.423, 12.621], [8.932, 5.024, 10.578], [5.396, 0.216, 11.053], [1.194, 2.421, 5.035], [0.856, 8.887, 6.251], [9.587, 5.405, 12.019], [4.861, 2.137, 6.367], [2.404, 6.354, 6.107], [0.125, 1.775, 7.36], [9.906, 9.242, 9.985], [1.341, 10.381, 5.813], [5.27, 7.155, 7.984], [6.27, 3.005, 6.379], [5.158, 4.375, 8.227], [3.72, 3.332, 10.192], [10.278, 3.846, 14.434], [5.984, 8.72, 12.736], [3.773, 2.955, 5.46], [7.704, 4.504, 8.263], [7.09, 1.957, 12.162], [4.495, 4.455, 15.138], [3.962, 6.274, 5.739], [1.108, 8.76, 7.848], [10.299, 6.439, 8.754], [6.443, 4.4, 7.232], [5.823, 9.786, 6.282], [7.312, 9.922, 5.693], [7.928, 0.406, 10.297], [1.628, 7.661, 5.512], [5.036, 5.333, 13.82], [6.22, 2.843, 13.28], [0.986, 2.712, 8.34], [5.941, 8.342, 8.84], [6.418, 5.698, 6.24], [5.719, 9.681, 7.911], [2.829, 1.226, 11.729], [1.996, 7.514, 10.247], [4.353, 1.982, 7.918], [0.433, 1.247, 5.856], [5.031, 0.62, 5.809], [8.786, 10.09, 6.246], [2.426, 2.483, 10.839], [5.082, 8.306, 10.212], [3.47, 9.238, 12.074], [1.553, 7.498, 8.75], [9.752, 8.802, 5.983], [9.444, 0.815, 5.394], [1.853, 4.984, 5.417], [4.081, 1.334, 14.746], [9.411, 5.063, 9.018], [5.029, 9.2, 11.581], [9.599, 4.086, 12.97], [8.918, 9.286, 12.667], [6.601, 1.218, 10.765], [6.148, 2.388, 9.765], [0.121, 3.906, 8.987], [8.699, 10.322, 7.861], [7.512, 8.402, 9.232], [6.231, 6.182, 14.519], [8.836, 6.695, 12.632], [0.593, 6.033, 11.914], [1.627, 1.882, 9.557], [2.088, 3.343, 7.351], [5.11, 0.531, 15.662], [8.544, 9.685, 9.33], [4.838, 3.017, 9.055], [5.704, 4.277, 12.715], [4.83, 2.009, 13.513], [5.295, 6.881, 6.382], [1.22, 0.416, 20.05], [7.954, 0.555, 23.608], [7.626, 9.305, 21.795], [7.482, 7.452, 17.725], [9.211, 1.077, 16.203], [1.459, 7.546, 20.025], [10.395, 0.56, 23.557], [5.098, 9.311, 21.599], [7.083, 3.026, 14.587], [4.639, 2.606, 19.441], [1.264, 4.055, 22.084], [2.704, 4.054, 23.61], [5.145, 7.56, 23.557], [9.1, 5.805, 23.184], [5.729, 2.503, 17.696], [7.954, 4.055, 23.612], [2.377, 2.305, 21.796], [0.938, 2.325, 19.189], [5.477, 5.765, 19.44], [3.895, 9.72, 17.806], [9.72, 4.501, 17.593], [6.028, 0.92, 19.592], [2.704, 0.554, 23.61], [8.912, 0.665, 19.744], [7.717, 0.466, 17.455], [2.451, 8.379, 16.068], [7.626, 2.306, 21.796], [3.849, 5.804, 23.185], [3.85, 9.304, 23.184], [6.514, 4.056, 22.085], [10.534, 9.966, 15.74], [2.072, 5.786, 19.027], [10.082, 9.65, 19.564], [2.376, 9.305, 21.795], [3.822, 6.052, 13.064], [6.014, 8.668, 16.97], [1.262, 3.73, 17.478], [1.384, 4.153, 20.002], [10.133, 2.221, 14.671], [9.515, 3.261, 19.188], [9.532, 4.71, 15.574], [6.428, 3.931, 19.873], [7.798, 2.114, 18.956], [1.263, 0.555, 22.084], [9.1, 2.306, 23.185], [10.395, 4.06, 23.554], [10.349, 2.312, 21.6], [5.607, 6.134, 17.437], [7.955, 7.555, 23.609], [1.264, 7.555, 22.082], [9.1, 9.305, 23.184], [2.704, 7.554, 23.608], [10.348, 9.314, 21.598], [10.348, 5.814, 21.598], [5.735, 0.192, 17.483], [1.106, 9.287, 18.156], [6.638, 7.368, 19.74], [4.098, 7.66, 17.037], [2.376, 5.804, 21.795], [2.612, 4.15, 15.997], [6.514, 7.555, 22.084], [2.943, 0.276, 14.178], [6.513, 0.554, 22.083], [9.096, 8.377, 18.436], [7.627, 5.804, 21.798], [10.395, 7.56, 23.554], [0.337, 6.179, 17.957], [3.849, 2.304, 23.186], [5.099, 2.311, 21.601], [5.144, 4.059, 23.556], [5.145, 0.557, 23.556], [5.098, 5.814, 21.6], [3.107, 2.161, 15.77], [3.802, 7.234, 19.016], [2.858, 9.219, 19.631], [8.376, 2.853, 17.055], [9.264, 0.705, 12.939], [2.86, 5.904, 17.02], [8.212, 0.328, 14.588], [2.978, 1.793, 18.786], [7.988, 5.49, 17.763], [0.194, 7.953, 16.557], [1.344, 4.311, 14.535], [0.277, 1.288, 17.546], [2.045, 0.136, 16.591], [10.557, 8.202, 11.658], [2.615, 5.538, 11.416], [0.97, 10.024, 12.583], [7.546, 7.89, 13.916], [6.63, 4.251, 16.288], [1.708, 3.62, 11.65], [8.568, 7.665, 15.952], [3.863, 4.504, 19.252]]}, "notes_on_the_results": {"known_limit": "Where our DFT code holds a lanthanide's 4f shell in the core, it uses pslibrary's PAW files with an added f projector. That projector was set by agreement with VASP, so a repeat in VASP isn't wholly independent. "}, "run_times": ["melt and quench of 2 cells with the learned potential PET-MAD, 64 runs (165 atoms): 2,135 to 6,013 s each on 4 vCPUs (AMD EPYC, Intel Xeon).", "r²SCAN relaxation in our DFT code, 128 runs (165 atoms): 300 to 4,334 s each on 16 vCPUs (AMD EPYC, Intel Xeon).", "HSE06 single point in our DFT code, 4 runs (165 atoms): 596 to 1,143 s each on 16 vCPUs (AMD EPYC, Intel Xeon)."]}